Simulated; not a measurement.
{"formula": "C16H12CuN4O4", "space_group": "C2/c", "property": "refractive index and optical absorption", "method": {"name": "r²SCAN+rVV10 by independent particles, moved to HSE06's gap, without excitons, local fields, phonons or spin–orbit coupling", "program": "dft", "known_error": "We have no test on magnets, and in our tests on 54 other crystals with direct gaps over 1.2 eV, it missed the refractive index measured below the gap by 3% on average."}, "notes": ["The onsets share the error of HSE06's gap. In our tests on nine magnetic oxides of copper, HSE06's gap was always wider than the measured one, by 1.4 eV on average.", "Coordinates of k are in the reciprocal axes of the conventional cell.", "The remaining notes are on the crystal's structure and ground state.", "r²SCAN binds monovalent Cu in oxides too weakly against divalent Cu and the metal, by about 0.1 eV for each Cu atom in our test against measurement. So it makes Cu₂O unstable against CuO and Cu, though the real one is stable.", "Without a U, the gap in r²SCAN+rVV10 of a compound with moments on an open d shell can be several times too narrow.", "r²SCAN+rVV10 can choose the wrong magnetic order, or give one to a crystal that really has none."], "caution": "Some of these results are doubtful; see the notes after them.", "values": {"refractive_index_at_long_wavelengths": 1.74, "electronic_permittivity": 3.03, "refractive_index_at_589_nm": 1.78, "refractive_index_at_589_nm_by_polarisation": {"at 36° from c": 1.68, "along b": 1.75, "at 32° from a": 1.89}, "birefringence_at_long_wavelengths": 0.192, "birefringence_at_589_nm": 0.205, "abbe_number": 28, "onset_of_direct_absorption_at_1_per_μm_eV": 3.54, "onset_above_band_gap_eV": 0.04, "onset_of_direct_absorption_at_10_per_μm_eV": 5.6, "direct_absorption_at_589_nm_per_μm": 0, "efficiency_of_an_ideal_solar_cell_0.5_μm_thick_by_direct_absorption_percent": 0.9}, "structure": {"cell": {"a": 15.781, "b": 11.217, "c": 8.209, "beta": 94.31}, "sites": [["Cu", "4e", 0, 0.166, 0.25], ["C", "8f", 0.0406, 0.0247, 0.9629], ["C", "8f", 0.0574, 0.3595, 0.473], ["C", "8f", 0.1133, 0.4401, 0.5537], ["C", "8f", 0.1612, 0.2931, 0.3184], ["C", "8f", 0.1971, 0.4488, 0.5134], ["C", "8f", 0.2004, 0.1491, 0.684], ["C", "8f", 0.2229, 0.3732, 0.392], ["C", "8f", 0.2177, 0.2382, 0.7953], ["O", "8f", 0.0718, 0.0366, 0.3536], ["O", "8f", 0.0697, 0.1215, 0.0173], ["N", "8f", 0.0801, 0.2865, 0.3545], ["N", "8f", 0.1988, 0.2264, 0.2063], ["H", "8f", 0.0077, 0.3512, -0.0049], ["H", "8f", 0.0904, 0.4944, 0.6503], ["H", "8f", 0.1405, 0.1039, 0.663], ["H", "8f", 0.167, 0.1671, 0.1297], ["H", "8f", 0.1763, 0.2805, 0.8765], ["H", "8f", 0.2415, 0.5098, 0.5774]], "relaxed_in": "r²SCAN+rVV10", "starting_structure": "a measured one from the Crystallography Open Database"}, "ground_state": {"method": "r²SCAN+rVV10", "program": "dft", "energy_above_hull_meV_per_atom": 217, "magnetic_order": "ferromagnetic", "kind_of_order_is_decided_in_this_method": false}, "notes_on_the_results": {"notes": ["Every transition is moved up by 2.33 eV, which makes the least direct gap 3.54 eV, as in HSE06. The band gap in HSE06 is 3.50 eV, and without a phonon or the flip of a spin nothing is absorbed between the two.", "The transition across r²SCAN+rVV10's least direct gap, at the zone-boundary point k = (1, 0, 0), is weak: its Kane energy 2|p|²/m is 0.09 eV, as a mean over polarisations. The first transition at that point whose mean Kane energy is 1 eV or more lies 2.23 eV higher.", "Some polarisation reaches 1 per μm at 3.54 eV, and each has done so by 4.87 eV. But they don't all reach it at once until 5.26 eV.", "Up to 11 eV, the mean ε₂, smoothed by 0.1 eV, has peaks of 4.7 at 5.9 eV, 4.0 at 7.2 eV, 3.2 at 8.1 eV and 0.94 at 9.7 eV.", "The shift exceeds the gap that it corrects, so the strength of the absorption near the edge is uncertain. Where that absorption is strong, the index is uncertain too, even at long wavelengths. In a magnet one shift for all transitions is crude, and those within an ion's own shell, which colour many such crystals, are missing. Local fields would lower the index and the absorption most for light polarised perpendicular to its chains.", "The remaining notes are on the crystal's structure and ground state.", "Its volume ends 6% smaller than in the measured structure from which it began. The calculation leaves out thermal and zero-point expansion.", "The magnetic order is undecided, since the lowest states are too close to rank with confidence."]}, "run_times": {"this_property": ["HSE06 single point with band energies (74 atoms, 12 k-points, bands at 3 k-points, spin-polarised): 58 s on 32 vCPUs (AMD EPYC).", "r²SCAN+rVV10 single point with independent-particle optics (74 atoms, 60 k-points, 317 bands, k·p interpolation between the k-points, spin-polarised): 2.3 min on 16 vCPUs (AMD EPYC).", "r²SCAN+rVV10 single point with independent-particle optics (74 atoms, 60 k-points, 1 k-point for the optics, 88 empty bands, spin-polarised): 2.2 min on 16 vCPUs (AMD EPYC).", "Together these used 1.7 vCPU-hours."]}}